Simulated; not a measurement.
{"formula": "Ni2TiIn", "space_group": "Fm-3m", "property": "relaxed structure and ground state", "method": {"name": "rev-vdW-DF2", "program": "VASP 6.6.1", "in_general": "The crystal is relaxed with density functional theory in VASP, a plane-wave PAW code, using rev-vdW-DF2, a nonlocal van der Waals functional, with spin. DFT starts from a learned potential's guess (PET-MAD or PET-OMat) where that lies near the starting structure, and from the starting structure too where the guess goes far. A few collinear magnetic orders are tried wherever a moment survives, and the relaxation keeps the starting symmetry unless such an order lowers it. All this is at 0 K, for perfectly ordered crystals, without zero-point energy, spin–orbit coupling or a Hubbard U. VASP gives the energies, forces and stresses, and our own optimiser moves the atoms and the cell, with the stress corrected for the finite cutoff."}, "values": {"volume_Å3_per_atom": 14.08, "density_g_per_cm3": 8.26, "formation_energy_eV_per_atom": -0.367, "band_gap_eV": 0.0, "magnetic_order": "none"}, "structure": {"cell": {"a": 6.084}, "sites": [["Ni", "8c", 0.25, 0.25, 0.25], ["Ti", "4a", 0, 0, 0], ["In", "4b", 0.5, 0.5, 0.5]], "relaxed_in": "rev-vdW-DF2", "starting_structure": "a calculated one from the Materials Project", "before_relaxation": {"space_group": "Fm-3m", "cell": {"a": 6.126}, "sites": [["Ni", "8c", 0.25, 0.25, 0.25], ["Ti", "4a", 0, 0, 0], ["In", "4b", 0.5, 0.5, 0.5]]}}, "notes_on_the_results": {"notes": ["Relaxed Ni₂TiIn: space group Fm-3m, 4 atoms in the primitive cell, 14.08 Å³ per atom, 8.26 g/cm³", "Neighbours: Ni has 4 Ti at 2.63 Å, 4 In at 2.63 Å and 6 Ni at 3.04 Å. Ti has 8 Ni at 2.63 Å and 6 In at 3.04 Å. In has 8 Ni at 2.63 Å and 6 Ti at 3.04 Å.", "Formation energy: −0.367 eV per atom, from ferromagnetic fcc Ni (space group Fm-3m), ω-Ti (space group P6/mmm; rev-vdW-DF2 puts this form 11 meV per atom lower than hcp Ti) and tetragonal In (space group I4/mmm).", "Magnetism: no moments. No lower state came from starting with parallel or opposed spins.", "Band gap (rev-vdW-DF2): none, so it is a metal. The density of states at the Fermi level, averaged over about 0.1 eV, is 0.94 per eV per atom."]}, "run_times": {"this_calculation": ["VASP, rev-vdW-DF2 single point, 13 runs (light settings): from 23 s (4 atoms, 432 k-points) to 3.0 min (8 atoms, 256 k-points, spin-polarised) on 16 vCPUs, summing to 17 min.", "The learned potential PET-OMat, finite-difference Hessian to precondition DFT's relaxation, 2 runs (4 atoms): 8 to 12 s each on 4 vCPUs.", "VASP, rev-vdW-DF2 relaxation, 2 runs (4 atoms): 75 s (7×7×7 k-mesh, 3 steps) and 3.0 min (2,000 k-points, 4 steps) on 16 vCPUs.", "VASP, rev-vdW-DF2 single point with band energies (4 atoms, 9×9×9 k-mesh, bands at 72 k-points): 61 s on 16 vCPUs (Intel Xeon).", "Together these used 6.0 vCPU-hours."]}}